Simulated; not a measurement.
{"formula": "LuVO4", "space_group": "I4_1/amd", "property": "point defect", "of": {"defect": "N on O's site"}, "method": {"name": "HSE06 supercell at one k-point, with the atoms held where r²SCAN left them after a search in PBEsol, and corrected for its size", "program": "VASP 6.6.1, with our DFT code for the band gap and the permittivities, and pydefect 0.10.1 for the correction", "known_error": "Only two deep acceptors' levels were checked, which were 0.06 and 0.13 eV deeper than measured."}, "notes": ["Charges from +1 to −1 were calculated, in a supercell of 72 atoms whose images lie 9.9 Å apart. There, at one mean-value k-point, away from Γ, VASP relaxed eight defect structures with PBEsol, and then, with r²SCAN, the best at each charge that the defect held. A relaxation stops, often at its first step in the second functional, once it is predicted to gain under 4 meV more in the first or 8 meV in the second, and that gain is counted. One that runs out of steps may have up to 50 meV left. The size correction (after Kumagai and Oba) uses a static permittivity of 9.4 to 16.0 by axis.", "Each charge's spin was chosen in PBEsol, at a k-point that splits degenerate levels, so a higher one may be the true one. Only the nearest neighbours are listed, so longer bonds may be left out.", "In such a compound of V, HSE06's gap may be too wide as well as too narrow, and the levels' depths err with it.", "The remaining notes are on the crystal's structure and ground state.", "In our tests on thirteen oxides of pentavalent V, the gap in r²SCAN was from 13% narrower than the measured one to 30% wider, and more often wider."], "caution": "Some of these results are doubtful; see the notes after them.", "values": {"host_band_gap_eV": 4.48, "stable_charges": [1, 0, -1], "transition_levels": [{"charges": "+1/0", "above_valence_band_eV": 1.43, "below_conduction_band_eV": 3.05}, {"charges": "0/-1", "above_valence_band_eV": 2.27, "below_conduction_band_eV": 2.21}]}, "structure": {"origin_choice": 2, "cell": {"a": 7.016, "c": 6.215}, "sites": [["Lu", "4a", 0, 0.75, 0.125], ["V", "4b", 0, 0.25, 0.375], ["O", "16h", 0, 0.0631, 0.1996]], "relaxed_in": "r²SCAN", "starting_structure": "a measured one from the Crystallography Open Database"}, "ground_state": {"method": "r²SCAN", "program": "our DFT code", "energy_above_hull_meV_per_atom": 0, "magnetic_order": "none"}, "notes_on_the_results": {"notes": ["VASP then ran HSE06 on three of the defect's structures and on the perfect cell, with the atoms held. Those are the states that were stable in r²SCAN or might become so, and the hybrid hasn't tested any other charge. The valence-band top is the perfect cell's highest level, moved by r²SCAN's step from its k-point to the true top, and the gap of 4.5 eV is HSE06's by our DFT code.", "As the Fermi level rises through the gap, the defect's charge goes from +1 to 0, then −1. (+1/0) lies 1.43 eV above the valence-band top and 3.05 eV below the conduction-band bottom. (0/−1) lies 2.27 eV above the valence-band top and 2.21 eV below the conduction-band bottom.", "Counting from the valence-band top, the study from r²SCAN's energies, in the same gap, has (+1/0) at 1.38 eV; (0/−1) at 2.26 eV.", "At a charge of −1, it has 1 V at 1.68 Å and 2 Lu at 2.22 to 2.36 Å, where O had 1 V at 1.71 Å and 2 Lu at 2.24 to 2.41 Å. At a charge of 0, with one unpaired electron and 69% of the atoms' spin on one N, it has 1 V at 1.77 Å and 2 Lu at 2.30 to 2.47 Å, where O had 1 V at 1.71 Å and 2 Lu at 2.24 to 2.41 Å. At a charge of +1, with two unpaired electrons and 65% of the atoms' spin on one N, it has 1 V at 1.88 Å and 1 Lu at 2.32 Å, where O had 1 V at 1.71 Å and 2 Lu at 2.24 to 2.41 Å (of which 1 Lu is now 2.81 Å away), and lies 0.3 Å off the site.", "At a charge of −1, HSE06 leaves a force of 1.2 eV/Å, net of any in the perfect cell, on an atom, so that state might gain up to some tenths of an eV by relaxing."]}, "run_times": {"this_property": ["Our DFT code, r²SCAN single point (12 atoms, 4×4×4 k-mesh): 7 s on 4 vCPUs (AMD EPYC).", "Our DFT code, HSE06 single point (12 atoms, 32 k-points): 12 s on 16 vCPUs (AMD EPYC).", "Our DFT code, r²SCAN single point with band energies (12 atoms, 5×5×5 k-mesh, bands at 4 k-points): 6 s on 4 vCPUs (AMD EPYC).", "Our DFT code, r²SCAN DFPT Γ-point phonons, permittivity and Born charges with their ground state (12 atoms, 4×4×4 k-mesh, further k-points of its own for the field's response): 11 s on 16 vCPUs (AMD EPYC).", "pydefect, finite-size charge corrections, 9 runs: 2 s each on 4 vCPUs, summing to 18 s.", "Its runs, timed or not, include those on the perfect crystal, and the semilocal search for the defect's structures."]}}